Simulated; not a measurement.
{"title": "Co-reactant's ligand exchange, on α-cristobalite SiO₂(101) with 4.9 single silanols per nm²: first ZrCl₄ binds at O–H and loses Cl as HCl; and in this step NH₃ replaces the grafted group's Cl with NH₂, releasing HCl", "sort": "co-reactant's ligand exchange", "process": "Steps of this sort occur in a co-reactant's half-cycle of atomic layer deposition. These molecules and this surface are one of many combinations that were calculated for comparison, and need not be a working process.", "equation": "O–ZrCl₃* + NH₃ → O–ZrCl₂(NH₂)* + HCl", "notation": "A star marks what is bound to the surface. The atoms before a grafted atom count the surface's hydrogens that its ligands have taken, and it may be bonded to more.", "surface": "α-cristobalite SiO₂(101) with 4.9 single silanols per nm², carrying the product of O–H* + ZrCl₄ → O–ZrCl₃* + HCl. Its Zr atom is bonded to one O and one OH of the face's own", "molecules": ["ZrCl₄, zirconium tetrachloride", "NH₃, ammonia", "HCl, hydrogen chloride"], "series": [{"series": "on several surfaces: first ZrCl₄ binds at X–H and loses Cl as HCl; and in this step NH₃ replaces the grafted group's Cl with NH₂, releasing HCl", "what_changes": "the surface", "here": "α-cristobalite SiO₂(101) with 4.9 single silanols per nm²"}, {"series": "on α-cristobalite SiO₂(101) with 4.9 single silanols per nm²: first MCl₄ binds at O–H and loses Cl as HCl; and in this step NH₃ replaces the grafted group's Cl with NH₂, releasing HCl", "what_changes": "the central atom M", "here": "Zr"}, {"series": "on α-cristobalite SiO₂(101) with 4.9 single silanols per nm²: first ZrL₄ binds at O–H and loses L as HL; and in this step NH₃ replaces the grafted group's L with NH₂, releasing HL", "what_changes": "the ligand L", "here": "Cl"}, {"series": "on α-cristobalite SiO₂(101) with 4.9 single silanols per nm²: first ZrCl₄ binds at O–H and loses Cl as HCl; and in this step HY replaces the grafted group's Cl with Y, releasing HCl", "what_changes": "the molecule HY", "here": "NH₃"}], "method": {"slab": "The slab was cut from the bulk crystal, with two sheets of tetrahedra. Its lowest layers are held at the bulk's places, and their cut bonds are capped with H. Its top was annealed with the learned potential PET-MAD-S 1.6, and r²SCAN+rVV10 then chose among several forms. The cell has r²SCAN+rVV10's own lattice constants. For this record DFT relaxed all but the 40 held atoms of the slab's 115 (ZrSi₃₂H₁₅O₆₄Cl₃), in a periodic cell of 12.86 by 12.86 Å at 99° (1.63 nm²) that is 25 Å high.", "dft": "Plane-wave PAW DFT in our DFT code, with a cutoff of 540 eV (around which the plane waves fade out), the Γ point alone, Gaussian smearing of 0.01 eV and a dipole correction. Each gas is one molecule in a box, at the same cutoff. Structures were converged on r²SCAN+rVV10's own forces, to 0.03 eV/Å unless a doubt says otherwise, by our optimiser, in which a learned potential only chooses the next point. Each energy is then a single point with a search for lower electronic states, magnetic ones included. The values in HSE06-D3(BJ), rev-vdW-DF2, RPBE and ωB97M-V are such single points on r²SCAN+rVV10's structures, and not those methods' own minima or saddles. RPBE has no dispersion term, so can put a state that dispersion binds, as it does a large adsorbed molecule, far too high.", "search": "Paths were searched with the potential PET-MAD (PET-MAD-S 1.6, learned from r²SCAN without spin), with D3(BJ) added. From 8 choices of reacting atoms it relaxed 211 poses with the bonds half made, tried to climb from 32 of them to saddles, and drove the bonds from 20 other starts, and found 29 paths, repeats included. The choices were of these sorts: at the grafted Zr, with the molecule's hydrogen going straight to the Cl; at the grafted Zr, with the molecule's proton passed on by an OH bonded to one Si; at the grafted Zr, with the molecule's proton passed on by an OH bonded to one Si and one Zr. A second learned potential made 152 further searches for saddles and relaxed 200 poses of the adsorbed gas. 7 of the lowest paths were then tried in DFT. The record gives one that runs downhill from the gas if there is one, and otherwise the lowest, preferring those without side reactions. Each saddle has a negative curvature in DFT, and was followed down on both sides. A lower path, or another reaction altogether, may exist. Any barrier between the gas and the path's start wasn't searched for in DFT.", "zero_point_terms": "They are harmonic, from the vibrations of 11 atoms at and around the reacting bonds, with all the others held. Each is for r²SCAN+rVV10's own states, and needn't suit a method whose value is between others.", "warnings": "The optimiser's points go through the program's interface for dynamics, which can warn of a trajectory's energy whenever the search jumps to an unrelated structure. A real change of electronic state at a given structure shows against its single point, and is then listed as a doubt."}, "known_errors": ["This sort of step missed our check against measurements. Against 4 measured apparent activation energies, of silanes with silica's OH and of water with Al–CH₃, with zero-point terms added, r²SCAN+rVV10 was off by 0.27 eV on average (31% of their mean size), and too low in 2. On the same structures the error was 0.26 eV (30%) in HSE06-D3(BJ), 0.28 eV (33%) in rev-vdW-DF2, 0.48 eV (56%) in RPBE. Of 5 differences over 0.3 eV between those cases, r²SCAN+rVV10 had the right sign in 3, and was off by 0.45 eV (55%) on average. One reference was measured in supercritical CO₂, and one is our slope through two measured rates. No barrier of a metal precursor, or on a nitride, was checked. As a rough test of energies, one molecule's ligand exchanges in r²SCAN+rVV10 released this share of a whole cycle's measured heat, which includes the film's condensation: 72% for Al₂O₃.", "In 97 random steps of this kind, searched with one potential, a second search with twice the tries found a path more than 0.1 eV lower, or one with no barrier, in 16, where barriers averaged 0.9 eV. Three slower ones hadn't ended, and neither search can find a mechanism that wasn't among its routes.", "On our structures, mostly of non-metals, VASP's single points repeated 133 of r²SCAN+rVV10's barriers to 0.008 eV on average (1% of their mean size), and 159 reaction energies to 0.012 eV (1%). A finer k-mesh moved such values by under 0.01 eV on average (under 1%), and by 0.17 eV at most.", "Energies are electronic ones, extrapolated to no smearing, with no zero-point, thermal or entropy terms and no spin–orbit coupling. They hold for this slab and coverage, and the slab's size wasn't varied for this case."], "reacting_bonds": {"site_and_mechanism": "at the grafted Zr, with the molecule's hydrogen going straight to the Cl", "bonds_to_form": ["H117–Cl113", "Zr112–N116"], "bonds_to_break": ["N116–H117"], "bonds_free_to_break_or_stay": ["Zr112–Cl113"]}, "outcome": "One saddle was found on the path. The path's largest rise is from the adsorbed complex to the products apart.", "values": [{"quantity": "barrier", "definition": "The energy of the saddle less that of the adsorbed complex. The path itself starts 0.27 eV above the latter, and no barrier between those two was calculated.", "eV": {"r²SCAN+rVV10": 1.83, "HSE06-D3(BJ)": 1.84, "rev-vdW-DF2": 1.75, "RPBE": 1.69, "ωB97M-V": 1.95}, "agreement": "The slab's 4 methods with dispersion span 0.20 eV, or 11% of r²SCAN+rVV10's value.", "zero_point_term_to_add_eV": {"r²SCAN+rVV10": -0.2}}, {"quantity": "saddle's energy from the gas", "definition": "The energy of the saddle less that of the reactants apart. It's negative where the saddle lies below the gas's level.", "eV": {"r²SCAN+rVV10": 0.63, "HSE06-D3(BJ)": 0.66, "rev-vdW-DF2": 0.63, "RPBE": 0.98, "ωB97M-V": 0.74}, "agreement": "The slab's 4 methods with dispersion agree on the sign, and span 0.11 eV, or 17% of r²SCAN+rVV10's value. RPBE, without dispersion, has the same sign as r²SCAN+rVV10.", "zero_point_term_to_add_eV": {"r²SCAN+rVV10": -0.07}}, {"quantity": "reverse barrier", "definition": "The energy of the saddle less that of the path's end.", "eV": {"r²SCAN+rVV10": 0.0, "HSE06-D3(BJ)": 0.01, "rev-vdW-DF2": 0.01, "RPBE": 0.02, "ωB97M-V": 0.03}, "agreement": "The slab's 4 methods with dispersion span 0.03 eV.", "zero_point_term_to_add_eV": {"r²SCAN+rVV10": -0.01}}, {"quantity": "largest rise", "definition": "Each method's own largest rise from one state to a later one, between the reactants and the products, among the states that it calculated. In r²SCAN+rVV10 it's from the adsorbed complex to the products apart.", "eV": {"r²SCAN+rVV10": 2.17, "HSE06-D3(BJ)": 2.13, "rev-vdW-DF2": 2.02, "RPBE": 1.69, "ωB97M-V": 2.12}, "agreement": "The slab's 4 methods with dispersion span 0.15 eV, or 7% of r²SCAN+rVV10's value.", "zero_point_term_to_add_eV": {"r²SCAN+rVV10": -0.24}}, {"quantity": "adsorption energy", "definition": "The energy of the adsorbed complex less that of the reactants apart. It's negative where the gas binds, before it reacts. Only places near the reacting sites were searched.", "eV": {"r²SCAN+rVV10": -1.21, "HSE06-D3(BJ)": -1.18, "rev-vdW-DF2": -1.12, "RPBE": -0.71, "ωB97M-V": -1.21}, "agreement": "The slab's 4 methods with dispersion agree on the sign, and span 0.09 eV, or 7% of r²SCAN+rVV10's value. RPBE, without dispersion, has the same sign as r²SCAN+rVV10.", "zero_point_term_to_add_eV": {"r²SCAN+rVV10": 0.12}}, {"quantity": "reaction energy", "definition": "The energy of the products apart less that of the reactants apart. It's negative where the step releases energy. The surface after was relaxed from this path's end, and may not be in its lowest form.", "eV": {"r²SCAN+rVV10": 0.96, "HSE06-D3(BJ)": 0.95, "rev-vdW-DF2": 0.9, "RPBE": 0.89, "ωB97M-V": 0.91}, "agreement": "The slab's 4 methods with dispersion agree on the sign, and span 0.06 eV, or 6% of r²SCAN+rVV10's value. RPBE, without dispersion, has the same sign as r²SCAN+rVV10.", "zero_point_term_to_add_eV": {"r²SCAN+rVV10": -0.12}}, {"quantity": "reaction energy to the lowest product found", "definition": "The same equation's energy, to the lowest product of a separate search over sites and conformers, which a learned potential proposed and DFT relaxed. No path to that product was calculated. This case's series take this value. Its route or site, before it relaxed: at the grafted Zr, with the molecule's hydrogen going straight to the Cl. In it Zr112 is bonded to O98, N116, Cl113, O104 and Cl114; N116 is bonded to H119, H118 and Zr112.", "eV": {"r²SCAN+rVV10": 0.88, "HSE06-D3(BJ)": 0.87, "rev-vdW-DF2": 0.82, "RPBE": 0.78, "ωB97M-V": 0.86}, "agreement": "The slab's 4 methods with dispersion agree on the sign, and span 0.06 eV, or 7% of r²SCAN+rVV10's value. RPBE, without dispersion, has the same sign as r²SCAN+rVV10."}, {"quantity": "reaction energy before anything leaves", "definition": "The energy of the path's end less that of the reactants apart.", "eV": {"r²SCAN+rVV10": 0.62, "HSE06-D3(BJ)": 0.65, "rev-vdW-DF2": 0.62, "RPBE": 0.96, "ωB97M-V": 0.71}, "agreement": "The slab's 4 methods with dispersion agree on the sign, and span 0.09 eV, or 15% of r²SCAN+rVV10's value. RPBE, without dispersion, has the same sign as r²SCAN+rVV10.", "zero_point_term_to_add_eV": {"r²SCAN+rVV10": -0.06}}, {"quantity": "desorption energy of what leaves", "definition": "The energy of the products apart less that of the path's end. It includes the surface's relaxation afterwards, and no barrier to it was searched for.", "eV": {"r²SCAN+rVV10": 0.34, "HSE06-D3(BJ)": 0.3, "rev-vdW-DF2": 0.28, "RPBE": -0.08, "ωB97M-V": 0.21}, "agreement": "The slab's 4 methods with dispersion agree on the sign, and span 0.13 eV, or 38% of r²SCAN+rVV10's value. RPBE, without dispersion, has the opposite sign to r²SCAN+rVV10.", "zero_point_term_to_add_eV": {"r²SCAN+rVV10": -0.06}}], "rate_constants": {"about": "log₁₀ of rates in s⁻¹ over one saddle at one site, by harmonic transition-state theory. Each takes its method's energies, and r²SCAN+rVV10's quantum vibrations of the atoms that the zero-point terms cover, with those under 50 cm⁻¹ raised to that. The spread is that of the methods with dispersion. It isn't the whole error, since tunnelling, other paths, anharmonic motion and the other atoms' entropy are left out. None is given where a barrier is too low for the theory, or from a molecule that the method binds by under 3kT. They haven't been checked against measurements, and aren't rates of growth or etching.", "tables": [{"of": "From the gas over the saddle. It's for a free site and an ideal gas at 1 Torr, and holds while adsorbed molecules mostly desorb again. None is given where they would mostly fill the site. The products lie above this saddle, so the whole step can be far slower.", "rates": [{"celsius": 200, "log10_per_second": {"r²SCAN+rVV10": null, "HSE06-D3(BJ)": null, "rev-vdW-DF2": -3.3, "RPBE": -7.1, "ωB97M-V": null}}, {"celsius": 300, "log10_per_second": {"r²SCAN+rVV10": -2.2, "HSE06-D3(BJ)": -2.6, "rev-vdW-DF2": -2.3, "RPBE": -5.4, "ωB97M-V": -3.2}, "spread_in_decades": 1.0}, {"celsius": 400, "log10_per_second": {"r²SCAN+rVV10": -1.5, "HSE06-D3(BJ)": -1.7, "rev-vdW-DF2": -1.5, "RPBE": -4.1, "ωB97M-V": -2.3}, "spread_in_decades": 0.8}]}, {"of": "From the adsorbed complex over the saddle. The molecule can desorb instead, so this doesn't rank gases by how readily they react. The products lie above this saddle, so the whole step can be far slower.", "rates": [{"celsius": 100, "log10_per_second": {"r²SCAN+rVV10": -8.9, "HSE06-D3(BJ)": -9.0, "rev-vdW-DF2": -7.8, "RPBE": -7.0, "ωB97M-V": -10.5}, "spread_in_decades": 2.7}, {"celsius": 200, "log10_per_second": {"r²SCAN+rVV10": -4.2, "HSE06-D3(BJ)": -4.3, "rev-vdW-DF2": -3.3, "RPBE": -2.7, "ωB97M-V": -5.4}, "spread_in_decades": 2.1}, {"celsius": 300, "log10_per_second": {"r²SCAN+rVV10": -1.1, "HSE06-D3(BJ)": -1.2, "rev-vdW-DF2": -0.4, "RPBE": 0.2, "ωB97M-V": -2.1}, "spread_in_decades": 1.7}, {"celsius": 400, "log10_per_second": {"r²SCAN+rVV10": 1.1, "HSE06-D3(BJ)": 1.0, "rev-vdW-DF2": 1.7, "RPBE": 2.2, "ωB97M-V": 0.2}, "spread_in_decades": 1.5}]}]}, "states": {"about": "All of these are r²SCAN+rVV10's, unless a key names another method. An atom's number is its place in the cell, and a bonded neighbour is any atom within about 1.3 times the sum of the covalent radii, which at a saddle can be a mere contact. Energies count from the surface before the step, with any arriving gas far away. An imaginary wavenumber is from DFT's curvature along a direction that the optimiser's model gave, so its size is a lower limit. Stiff vibrations are the harmonic ones above 1300 cm⁻¹, of the atoms around the reacting bonds alone. A slab's gap and edges are those of the whole thin slab at its k-points, surface states and underside included, so they aren't the material's own. Where a molecule has no bound empty level, its LUMO is a state of its box. The dipole is the whole cell's, and is positive where its positive end is on top.", "in_order": [{"state": "the surface before the step", "is": "a minimum", "lengths_Å": {"Zr112–Cl113": 2.35}, "stiff_vibrations_per_cm": [3588], "bonded_neighbours_Å": {"Zr112": "O98 1.93, O104 2.39, Cl113 2.35, Cl114 2.38, Cl115 2.41", "Cl113": "Zr112 2.35"}, "bader_charges_e": {"Zr112": 2.51, "Cl113": -0.61}, "gap_eV": {"r²SCAN+rVV10": 4.81, "HSE06-D3(BJ)": 5.75}, "band_edges_from_the_vacuum_eV": {"r²SCAN+rVV10": {"highest_filled": -8.27, "lowest_empty": -3.46}, "HSE06-D3(BJ)": {"highest_filled": -8.89, "lowest_empty": -3.14}}, "dipole_e_Å": -0.46}, {"state": "the arriving gas", "is": "a molecule of NH₃", "lengths_Å": {"N116–H117": 1.01}, "stiff_vibrations_per_cm": [1670, 1671, 3475, 3592, 3594], "bonded_neighbours_Å": {"N116": "H119 1.01, H117 1.01, H118 1.01", "H117": "N116 1.01"}, "bader_charges_e": {"N116": -1.05, "H117": 0.35}, "homo_lumo_gap_eV": {"r²SCAN+rVV10": 6.23, "HSE06-D3(BJ)": 6.76}}, {"state": "the adsorbed complex", "is": "a minimum off the path, the lowest that was found with the gas whole, which may lie at another site", "energy_eV": -1.21, "lengths_Å": {"N116–H117": 1.02, "N116–Zr112": 2.37, "H117–Zr112": 2.84}, "stiff_vibrations_per_cm": [1643, 1667, 3360, 3505, 3559, 3674], "bonded_neighbours_Å": {"Zr112": "O98 1.98, O104 2.43, Cl113 2.36, Cl115 2.43, Cl114 2.46, N116 2.37", "N116": "H117 1.02, H119 1.02, H118 1.02, Zr112 2.37", "H117": "N116 1.02"}, "bader_charges_e": {"Zr112": 2.55, "N116": -1.18, "H117": 0.41, "sum over the atoms from the gas": 0.09}, "gap_eV": {"r²SCAN+rVV10": 4.74, "HSE06-D3(BJ)": 5.72}, "dipole_e_Å": -0.58}, {"state": "the path's start", "is": "a minimum", "energy_eV": -0.94, "lengths_Å": {"H117–Cl113": 2.72, "Zr112–N116": 2.34, "N116–H117": 1.02, "Zr112–Cl113": 2.46}}, {"state": "the saddle", "is": "a saddle", "energy_eV": 0.63, "lengths_Å": {"H117–Cl113": 1.41, "Zr112–N116": 2.09, "N116–H117": 1.55, "Zr112–Cl113": 3.58}, "angles_deg": {"N116–H117–Cl113": 170, "Zr112–Cl113–H117": 41, "H117–N116–Zr112": 93, "Cl113–Zr112–N116": 55}, "imaginary_wavenumber_per_cm": 94, "stiff_vibrations_per_cm": [1465, 1536, 3488, 3580, 3677], "bonded_neighbours_Å": {"Zr112": "O98 1.93, O104 2.39, N116 2.09, Cl114 2.39, Cl115 2.40", "Cl113": "H117 1.41", "N116": "H118 1.01, H119 1.02, Zr112 2.09", "H117": "Cl113 1.41"}, "bader_charges_e": {"Zr112": 2.54, "Cl113": -0.54, "N116": -1.28, "H117": 0.4}, "gap_eV": {"r²SCAN+rVV10": 4.09, "HSE06-D3(BJ)": 5.04}, "dipole_e_Å": -0.07}, {"state": "the path's end", "is": "a minimum", "energy_eV": 0.62, "lengths_Å": {"H117–Cl113": 1.37, "Zr112–N116": 2.07, "N116–H117": 1.66, "Zr112–Cl113": 3.67}, "stiff_vibrations_per_cm": [1533, 1840, 3493, 3584, 3672], "bonded_neighbours_Å": {"Zr112": "O98 1.94, O104 2.39, N116 2.07, Cl114 2.39, Cl115 2.40", "Cl113": "H117 1.37", "N116": "H118 1.01, H119 1.01, Zr112 2.07", "H117": "Cl113 1.37"}, "bader_charges_e": {"Zr112": 2.54, "Cl113": -0.49, "N116": -1.28, "H117": 0.38}, "gap_eV": {"r²SCAN+rVV10": 4.24, "HSE06-D3(BJ)": 5.2}, "dipole_e_Å": -0.09}, {"state": "the surface after the step", "is": "a minimum", "lengths_Å": {"Zr112–N116": 2.01}, "stiff_vibrations_per_cm": [1528, 3516, 3606, 3650], "bonded_neighbours_Å": {"Zr112": "O98 1.94, O104 2.44, N116 2.01, Cl114 2.42, Cl115 2.43", "N116": "H118 1.01, H119 1.01, Zr112 2.01"}, "bader_charges_e": {"Zr112": 2.52, "N116": -1.29}, "gap_eV": {"r²SCAN+rVV10": 4.41, "HSE06-D3(BJ)": 5.43}, "band_edges_from_the_vacuum_eV": {"r²SCAN+rVV10": {"highest_filled": -6.88, "lowest_empty": -2.47}, "HSE06-D3(BJ)": {"highest_filled": -7.54, "lowest_empty": -2.11}}, "dipole_e_Å": -0.11}, {"state": "the leaving gas", "is": "a molecule of HCl", "lengths_Å": {"H117–Cl113": 1.28}, "stiff_vibrations_per_cm": [2971], "bonded_neighbours_Å": {"Cl113": "H117 1.28", "H117": "Cl113 1.28"}, "bader_charges_e": {"Cl113": -0.29, "H117": 0.29}, "homo_lumo_gap_eV": {"r²SCAN+rVV10": 7.77, "HSE06-D3(BJ)": 8.29}}]}, "structures": {"about": "Positions in Å of the reacting groups and the atoms that hold them, with the vacuum along +z. The slab is periodic in its plane, so two bonded atoms may be printed a cell apart. The minima and saddles are r²SCAN+rVV10's.", "the path's start": "O98 1.75 11.18 13.84; O104 4.71 11.61 14.16; Zr112 2.89 11.01 15.42; Cl113 2.52 8.58 15.40; Cl114 4.79 10.59 16.92; Cl115 2.65 13.32 16.21; N116 1.19 10.81 17.01; H117 0.76 9.89 17.00; H118 1.57 10.97 17.94; H119 0.47 11.51 16.88", "the saddle": "O98 1.64 11.21 13.84; O104 4.73 11.46 14.13; Zr112 2.73 11.35 15.43; Cl113 0.66 8.44 15.55; Cl114 4.06 9.71 16.55; Cl115 3.25 13.63 15.93; N116 1.13 11.09 16.75; H117 0.81 9.67 16.22; H118 1.26 10.97 17.74; H119 0.24 11.55 16.60", "the path's end": "O98 1.64 11.20 13.85; O104 4.73 11.45 14.13; Zr112 2.73 11.37 15.43; Cl113 0.61 8.39 15.59; Cl114 4.04 9.70 16.54; Cl115 3.28 13.66 15.91; N116 1.16 11.12 16.75; H117 0.80 9.59 16.21; H118 1.28 10.98 17.75; H119 0.25 11.54 16.60"}, "run_times": ["search for the lowest product with the learned potential PET-MAD and D3(BJ), 2 runs (117 to 119 atoms): 291 to 596 s each on 16 vCPUs (AMD EPYC, Intel Xeon).", "first guesses at the step's saddles with the learned potential PET-MAD and D3(BJ), 2 runs (117 to 119 atoms): 448 to 505 s each on 16 vCPUs (AMD EPYC).", "relaxations with a learned potential, and not DFT, 3 runs (115 to 119 atoms): 29 to 39 s each on one shared H100.", "checks of the proposed structures with the learned potential PET-MAD and D3(BJ), 3 runs (117 to 119 atoms): 29 to 318 s each on 8 vCPUs (AMD EPYC, Intel Xeon).", "r²SCAN+rVV10 relaxation in our DFT code, with the learned potential PET-MAD choosing the steps, 16 runs (112 to 119 atoms): 25 to 113 s each on 16 vCPUs (AMD EPYC, Intel Xeon).", "r²SCAN+rVV10 single point in our DFT code, with a search for lower electronic states, 19 runs (112 to 119 atoms): 40 to 128 s each on 16 vCPUs (AMD EPYC, Intel Xeon).", "r²SCAN+rVV10 relaxation of a molecule in our DFT code, with the learned potential PET-MAD choosing the steps, 3 runs (2 to 5 atoms): 14 to 26 s each on 8 vCPUs (AMD EPYC).", "r²SCAN+rVV10 single point of a molecule in our DFT code, with a search for lower electronic states, 3 runs (2 to 5 atoms): 18 to 25 s each on 8 vCPUs (AMD EPYC).", "search for the step's paths with the learned potential PET-MAD and D3(BJ) (119 atoms): 3,484 s on 16 vCPUs (Intel Xeon).", "searches for saddles and their ends with a learned potential, and not DFT, 3 runs (119 atoms): 23 to 330 s each on one shared H100.", "turning groups about their bonds, with no energies: 2 s on 4 vCPUs (Intel Xeon).", "r²SCAN+rVV10 search for saddles and their ends in our DFT code, with the learned potential PET-MAD choosing the steps (119 atoms): 1,215 s on 16 vCPUs (AMD EPYC).", "rev-vdW-DF2 single point in our DFT code, with a search for lower electronic states, 2 runs (115 to 117 atoms): 35 to 53 s each on 16 vCPUs (AMD EPYC).", "RPBE single point in our DFT code, with a search for lower electronic states, 2 runs (115 to 117 atoms): 21 to 34 s each on 16 vCPUs (AMD EPYC).", "HSE06-D3(BJ) single point in our DFT code, with a search for lower electronic states (117 atoms): 17 s on one H100.", "ωB97M-V single point in our DFT code, with a search for lower electronic states, 2 runs (115 to 117 atoms): 32 to 38 s each on one H200.", "rev-vdW-DF2 single point of a molecule in our DFT code, with a search for lower electronic states, 2 runs (2 to 4 atoms): 10 to 16 s each on 8 vCPUs (AMD EPYC).", "RPBE single point of a molecule in our DFT code, with a search for lower electronic states, 2 runs (2 to 4 atoms): 6 to 9 s each on 8 vCPUs (AMD EPYC).", "HSE06-D3(BJ) single point of a molecule in our DFT code, with a search for lower electronic states, 2 runs (2 to 4 atoms): 11 to 15 s each on 8 vCPUs (AMD EPYC).", "ωB97M-V single point of a molecule in our DFT code, with a search for lower electronic states, 2 runs (2 to 4 atoms): 31 to 39 s each on 8 vCPUs (AMD EPYC).", "HSE06-D3(BJ) single point in our DFT code, with a search for lower electronic states (115 atoms): 26 s on one H200.", "rev-vdW-DF2 single points on 4 structures in our DFT code, with a search for lower electronic states (119 atoms): 242 s on 16 vCPUs (AMD EPYC).", "RPBE single points on 4 structures in our DFT code, with a search for lower electronic states (119 atoms): 173 s on 16 vCPUs (Intel Xeon).", "HSE06-D3(BJ) single points on 4 structures in our DFT code, with a search for lower electronic states (119 atoms): 61 s on one H200.", "ωB97M-V single points on 4 structures in our DFT code, with a search for lower electronic states (119 atoms): 148 s on one H100.", "r²SCAN+rVV10 force constants by finite differences in our DFT code, 5 runs (115 to 119 atoms): 259 to 625 s each on 16 vCPUs (AMD EPYC).", "r²SCAN+rVV10 force constants by finite differences in our DFT code, 2 runs (2 to 4 atoms): 28 to 44 s each on 8 vCPUs (AMD EPYC)."]}